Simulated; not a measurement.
{"formula": "As2Se3", "space_group": "P2_1/c", "property": "a dopant's or impurity's charge states, levels and formation energy", "of": {"defect": "Ni on As's site", "site": ["As", "4e", 0.3747, 0.1973, 0.7645]}, "series": ["Guests on As's site in As2Se3 (P2_1/c)", "Ni on As's site in different crystals"], "results": {"r²SCAN+rVV10": {"method": {"name": "r²SCAN+rVV10 supercell at one k-point, searched from several starting structures in PBEsol, corrected for its size, and set against HSE06's band edges, with the energies of the states that are stable or nearly so from a larger supercell of 120 atoms at four k-points", "program": "VASP 6.6.1 for the supercells and the alignment of the band edges, and our DFT code for the host's permittivities, gap in HSE06 and competing phases, with our own scripts for the search, the relaxations and the size correction", "known_error": "As it's run here, against 45 measured levels of 3d metals on a site (19 in Si or Ge), this method was 0.21 eV off on average, or 17% of the gap (101% at worst), and mostly too high, where guessing mid-gap is 24% off. Any that it didn't find in the gap (8) count as at its edge. That missed our pass mark, since it often mistook the change from one guest to another. As it's run here, 30 levels of 3d metals were 0.19 eV from measured ones on average, or 22% of their mean depth, and mostly too high. Any that it didn't find in the gap (1) count as at its edge. The tests of the method as it's run here weren't blind: the calculation, and our rules for which values count, were refined after results on those cases had been seen, though nothing was fitted to them. With earlier builds and no larger supercell, a blind test passed our mark on 28 levels of Ti to Cu, nearly all in tetrahedral semiconductors, whose depths were 0.18 eV from measured ones on average (21% of the mean depth), though both in gaps of over 3.5 eV were 0.8 eV too high. Formation energies were checked only for 8 interstitial 3d metals in Si, and were 0.43 eV (16%) from measured ones on average, and mostly too low.", "formation_energies": "They are VASP's, all lowered by 0.01 eV, which is our DFT code's difference from it on single points at a charge of −1, each with its own elements. That is because VASP's PAW files here are lighter."}, "values": {"host_band_gap_in_HSE06_eV": 2.0, "stable_charges": [1, 0, -1, -3], "further_charges_may_be_stable": true, "transition_levels": [{"charges": "+1/0", "above_valence_band_eV": 0.23, "below_conduction_band_eV": 1.77}, {"charges": "0/-1", "above_valence_band_eV": 0.73, "below_conduction_band_eV": 1.27}, {"charges": "-1/-3", "above_valence_band_eV": 1.9, "below_conduction_band_eV": 0.1}], "formation_energy_with_fermi_level_at_valence_band_top_eV": {"+3": 1.63, "+2": 1.52, "+1": 1.31, "0": 1.53, "-1": 2.27, "-2": 4.26, "-3": 6.06}, "formation_energy_with_fermi_level_in_mid_gap_eV": 1.27, "growth_for_these_energies": {"favours_the_defect": "most", "chemical_potentials_from_elements_at_0_K_eV": {"Ni": -0.76, "As": -0.11}, "in_equilibrium_with": ["solid NiAsSe from the Materials Project", "solid NiSe₂ from the Materials Project"]}, "unpaired_electrons": {"+1": null, "0": 1, "-1": 2, "-3": 0}, "capture_of_a_carrier": {"check_of_the_relaxation_energy": {"method": "r²SCAN+rVV10 in VASP, on its own structures, corrected for each cell's size", "in_the_first_supercell_at_one_k_point_eV": 0.19, "in_120_atoms_with_four_k_points_eV": 0.21}, "charge_before": 0, "captures": "electron", "zero_phonon_line_eV": 1.27, "relaxation_energy_eV": 0.19, "mean_phonon_energy_meV": 21, "huang_rhys_factor": 9.1, "classical_barrier_to_nonradiative_capture_eV": 1.55, "emission_peak_if_radiative_eV": 1.08, "emission_width_at_300_K_eV": 0.24}}, "bader_charges": {"method": "Bader's partition of r²SCAN+rVV10's density in our DFT code, on VASP's structures and spins, in units of e. They are usually much smaller than formal charges.", "by_the_cell's_charge": {"+1": {"guest": 0.51, "atom_that_it_replaces": 0.55, "nearest_neighbours": [{"element": "Se", "count": 4, "mean_charge": -0.28, "in_the_perfect_crystal": -0.35}]}, "0": {"guest": 0.57, "atom_that_it_replaces": 0.55, "nearest_neighbours": [{"element": "Se", "count": 4, "mean_charge": -0.36, "in_the_perfect_crystal": -0.35}]}, "−1": {"guest": 0.63, "atom_that_it_replaces": 0.55, "nearest_neighbours": [{"element": "Se", "count": 4, "mean_charge": -0.46, "in_the_perfect_crystal": -0.35}]}, "−3": {"guest": 0.31, "atom_that_it_replaces": 0.55, "nearest_neighbours": [{"element": "As", "count": 2, "mean_charge": 0.37, "in_the_perfect_crystal": 0.53}, {"element": "Se", "count": 4, "mean_charge": -0.46, "in_the_perfect_crystal": -0.35}]}}}, "second_code": {"method": "Our DFT code repeated the stable states in r²SCAN+rVV10 as single points on VASP's structures and spins, with its own PAW files and its own energies of the elements. It then searched each for a lower electronic state, with the spin free and the atoms held. The structures, the band edges, any change in a larger supercell and any hydrogen-like estimate are taken from the first calculation, so those aren't checked.", "levels_above_valence_band": {"(+1/0)": {"VASP_eV": 0.23, "dft_eV": 0.21, "difference_as_percent_of_the_gap": -1.0}, "(0/−1)": {"VASP_eV": 0.73, "dft_eV": 0.72, "difference_as_percent_of_the_gap": -0.8}, "(−1/−3)": {"VASP_eV": 1.9, "dft_eV": 1.93, "difference_as_percent_of_the_gap": 1.8}}, "formation_energy_from_the_elements_in_mid_gap": {"VASP_eV": 0.63, "dft_eV": 0.62, "difference_as_percent": -0.8}, "search_by_charge": {"+1": "It found no state more than 0.05 eV lower.", "0": "It found no state more than 0.05 eV lower.", "−1": "It found no state more than 0.05 eV lower.", "−3": "It found no state more than 0.05 eV lower."}}, "g0w0": {"method": "Our DFT code ran G₀W₀ from r²SCAN, without spin–orbit coupling, on the host's own cell, with a k-mesh of 4×2×2, and on the defect's closed shells, with the supercell's 60 sites and one k-point. A closed shell's quasiparticle gives the level with the atoms held, and our own code corrects that for the cell's size, taking its charge as a point. VASP's energy of the relaxation that follows is added where an electron leaves, and subtracted where one arrives. A level that takes several electrons at once is the mean of its steps. These levels weren't converged in the cell's size or checked against measurements, and a d or f level can depend strongly on the functional from which G₀W₀ starts.", "host's_gap_eV": 2.14, "levels": {"(+1/0)": {"r²SCAN+rVV10's_level_as_percent_of_HSE06's_gap": 11, "G₀W₀'s_level_above_its_valence_band_eV": 0.36, "as_percent_of_its_gap": 17, "steps": [{"from_charge": 1, "to_charge": 0, "G₀W₀'s_level_with_the_atoms_held_eV": 0.91, "r²SCAN+rVV10's_relaxation_energy_eV": 0.58, "change_in_a_larger_supercell_eV": 0.04}]}}}}, "HSE06": {"method": {"name": "HSE06 supercell at one k-point, with the atoms relaxed from where r²SCAN+rVV10 left them after a search in PBEsol, and also from where the other hybrid did, and corrected for its size, with r²SCAN+rVV10's changes of energy in a larger supercell of 120 atoms at four k-points", "program": "Our DFT code, after the semilocal runs in VASP 6.6.1, with our own scripts for the search, the relaxations and the size correction", "known_error": "As it's run here, against 45 measured levels of 3d metals on a site (19 in Si or Ge), this method was 0.18 eV off on average, or 16% of the gap (101% at worst), where guessing mid-gap is 24% off. Any that it didn't find in the gap (7) count as at its edge. That missed our pass mark, since it often mistook the change from one guest to another. As it's run here, 30 levels of 3d metals were 0.18 eV from measured ones on average, or 21% of their mean depth. Any that it didn't find in the gap (5) count as at its edge. The tests of the method as it's run here weren't blind: the calculation, and our rules for which values count, were refined after results on those cases had been seen, though nothing was fitted to them."}, "values": {"host_band_gap_eV": 2.04, "stable_charges": [1, 0, -1], "transition_levels": [{"charges": "+1/0", "above_valence_band_eV": 0.12, "below_conduction_band_eV": 1.92}, {"charges": "0/-1", "above_valence_band_eV": 0.53, "below_conduction_band_eV": 1.51}]}}, "DD-RSH-CAM": {"method": {"name": "DD-RSH-CAM supercell at one k-point, with the atoms relaxed from where r²SCAN+rVV10 left them after a search in PBEsol, and also from where the other hybrid did, and corrected for its size, with r²SCAN+rVV10's changes of energy in a larger supercell of 120 atoms at four k-points", "program": "Our DFT code, after the semilocal runs in VASP 6.6.1, with our own scripts for the search, the relaxations and the size correction", "known_error": "As it's run here, against 42 measured levels of 3d metals on a site (19 in Si or Ge), this method was 0.23 eV off on average, or 19% of the gap (89% at worst), where guessing mid-gap is 24% off. Any that it didn't find in the gap (7) count as at its edge. That missed our pass mark, since it often mistook the change from one guest to another. It gave no value for 3 more. As it's run here, 27 levels of 3d metals were 0.44 eV from measured ones on average, or 51% of their mean depth. We count that as a miss. Any that it didn't find in the gap (7) count as at its edge. It gave no value for 3 more, which may be the harder ones. The tests of the method as it's run here weren't blind: the calculation, and our rules for which values count, were refined after results on those cases had been seen, though nothing was fitted to them."}, "values": {"host_band_gap_eV": 2.16, "stable_charges": null, "transition_levels": [{"charges": "+1/0", "above_valence_band_eV": 0.27, "below_conduction_band_eV": 1.89}, {"charges": "0/-1", "above_valence_band_eV": 0.51, "below_conduction_band_eV": 1.65}, {"charges": "-1/-2", "above_valence_band_eV": null, "below_conduction_band_eV": null}]}}}, "formation_energy_from_the_elements_in_mid_gap": {"about": "The guest comes from its element at 0 K, and any atom that it replaces returns to its own, so no compound limits their chemical potentials. The Fermi level is in the middle of HSE06's gap, and each method has its own lowest charge there. The elements have r²SCAN's structures and magnetic orders in each method, but for weak moments and moves worth under 0.05 eV, and any change that r²SCAN found in a larger supercell is added in each. Unless it's noted otherwise, the r²SCAN and rev-vdW-DF2 values are VASP's, shifted by our DFT code's difference from it on single points in r²SCAN. The HSE06 value comes from the same code and supercells as its levels, with no dispersion forces. The rev-vdW-DF2 value comes from single points in VASP on r²SCAN's structures and spins, at each charge within 0.5 eV of the lowest in r²SCAN. HSE06's and rev-vdW-DF2's formation energies haven't been checked against measurements. The charge in mid-gap is −1 in r²SCAN+rVV10, −1 in HSE06, 0 in rev-vdW-DF2. HSE06's value rests on elemental Ni, and a hybrid is poorly suited to a magnetic metal.", "r²SCAN+rVV10": {"program": "VASP, shifted towards our DFT code", "charge": -1, "energy_eV": 0.62}, "HSE06": {"program": "our DFT code", "charge": -1, "energy_eV": -0.07, "by_charge_with_fermi_level_at_valence_band_top_eV": {"+1": 0.3, "0": 0.42, "−1": 0.95}}, "rev-vdW-DF2": {"program": "VASP, shifted towards our DFT code", "charge": 0, "energy_eV": 0.98}, "agreement": {"on_the_sign": "too near zero to tell", "spread_eV": 1.05, "spread_as_percent_of_the_mean_size": 189}}, "explaining_quantities": {"about": "These are for the first supercell, and the charges that came out stable, except those whose energy is only an estimate. Each functional relaxes from the last one's structure, and stops once it's predicted to gain under 8 meV more (16 in r²SCAN, after its first step), so distances may be a few hundredths of an Å off its own minimum, or still the last one's. One k-point can split bonds that should be equal, by as much as 6% for a soft centre in a narrow gap, and so a splitting of that size doesn't show a real distortion. A guest's move off its site may be false too. Orbitals are Kohn–Sham ones at the supercell's one k-point, which misses the band edges, and count from that functional's own valence-band top with no correction for the cell's charge, so they aren't transition levels. The nearest atoms needn't all be bonded.", "host_band_edges_on_r²SCAN+rVV10's_structure_with_the_mean_potentials_aligned": {"r²SCAN+rVV10": {"valence_band_top_eV": 0.0, "conduction_band_bottom_eV": 1.48}, "HSE06": {"valence_band_top_eV": -0.25, "conduction_band_bottom_eV": 1.75}}, "host_static_permittivity_in_r²SCAN_principal_values": [7.4, 12.0, 14.9], "r²SCAN+rVV10": {"moments_and_shares": "within VASP's atomic spheres", "nearest_atoms_of_the_replaced_atom_Å": {"Se": [2.41, 2.42, 2.44]}, "by_charge": {"+1": {"is_settled": false, "nearest_atoms_Å": {"Se": [2.33, 2.35, 2.36, 2.37]}, "guest_off_its_site_Å": 0.49, "largest_move_of_a_host_atom_Å": 0.73, "the_cell's_moment_μB": 0, "highest_filled_orbital": {"eV": -0.13, "percent_on_the_guest": 7}, "lowest_empty_orbital": {"eV": 0.61, "percent_on_the_guest": 37}}, "0": {"nearest_atoms_Å": {"Se": [2.34, 2.35, 2.35, 2.41]}, "guest_off_its_site_Å": 0.33, "largest_move_of_a_host_atom_Å": 0.86, "the_cell's_moment_μB": 1, "moment_on_the_guest_μB": 0.79, "highest_filled_orbital": {"eV": 0.02, "percent_on_the_guest": 20}, "lowest_empty_orbital": {"eV": 0.48, "percent_on_the_guest": 32}}, "-1": {"nearest_atoms_Å": {"Se": [2.37, 2.39, 2.39, 2.51]}, "guest_off_its_site_Å": 0.35, "largest_move_of_a_host_atom_Å": 0.86, "the_cell's_moment_μB": 2, "moment_on_the_guest_μB": 1.27, "highest_filled_orbital": {"eV": 0.32, "percent_on_the_guest": 22}, "lowest_empty_orbital": {"eV": 1.42, "percent_on_the_guest": 60}}, "-3": {"nearest_atoms_Å": {"Se": [2.3, 2.34, 2.47, 2.58], "As": [2.36, 2.65]}, "guest_off_its_site_Å": 1.24, "largest_move_of_a_host_atom_Å": 1.1, "the_cell's_moment_μB": 0, "highest_filled_orbital": {"eV": 0.7, "percent_on_the_guest": 44}, "lowest_empty_orbital": {"eV": 1.56, "percent_on_the_guest": 6}}}}, "HSE06": {"moments_and_shares": "Hirshfeld's and Voronoi's, in our DFT code", "nearest_atoms_of_the_replaced_atom_Å": {"Se": [2.4, 2.41, 2.43]}, "by_charge": {"+1": {"nearest_atoms_Å": {"Se": [2.34, 2.38, 2.53, 2.56]}, "guest_off_its_site_Å": 0.38, "largest_move_of_a_host_atom_Å": 1.16, "the_cell's_moment_μB": 2, "moment_on_the_guest_μB": 1.52, "highest_filled_orbital": {"eV": 0.07, "percent_on_the_guest": 5}, "lowest_empty_orbital": {"eV": 1.61, "percent_on_the_guest": 35}}, "0": {"nearest_atoms_Å": {"Se": [2.38, 2.39, 2.4, 2.49]}, "guest_off_its_site_Å": 0.44, "largest_move_of_a_host_atom_Å": 0.66, "the_cell's_moment_μB": 1, "moment_on_the_guest_μB": 1.4, "highest_filled_orbital": {"eV": -0.12, "percent_on_the_guest": 4}, "lowest_empty_orbital": {"eV": 0.77, "percent_on_the_guest": 7}}, "-1": {"nearest_atoms_Å": {"Se": [2.4, 2.41, 2.41, 2.54]}, "guest_off_its_site_Å": 0.36, "largest_move_of_a_host_atom_Å": 0.8, "the_cell's_moment_μB": 2, "moment_on_the_guest_μB": 1.52, "highest_filled_orbital": {"eV": 0.18, "percent_on_the_guest": 7}, "lowest_empty_orbital": {"eV": 2.16, "percent_on_the_guest": 6}}}}, "DD-RSH-CAM": {"moments_and_shares": "Hirshfeld's and Voronoi's, in our DFT code", "nearest_atoms_of_the_replaced_atom_Å": {"Se": [2.4, 2.41, 2.43]}, "by_charge": {"+1": {"is_settled": false, "nearest_atoms_Å": {"Se": [2.4, 2.44, 2.58, 2.68]}, "guest_off_its_site_Å": 0.3, "largest_move_of_a_host_atom_Å": 1.15, "the_cell's_moment_μB": 2, "moment_on_the_guest_μB": 1.86, "highest_filled_orbital": {"eV": 0.03, "percent_on_the_guest": 2}, "lowest_empty_orbital": {"eV": 2.06, "percent_on_the_guest": 6}}, "0": {"is_settled": false, "nearest_atoms_Å": {"Se": [2.43, 2.47, 2.5, 2.55]}, "guest_off_its_site_Å": 0.46, "largest_move_of_a_host_atom_Å": 0.59, "the_cell's_moment_μB": 1, "moment_on_the_guest_μB": 1.8, "highest_filled_orbital": {"eV": -0.13, "percent_on_the_guest": 1}, "lowest_empty_orbital": {"eV": 0.81, "percent_on_the_guest": 3}}, "-1": {"is_settled": false, "nearest_atoms_Å": {"Se": [2.46, 2.46, 2.46, 2.61]}, "guest_off_its_site_Å": 0.37, "largest_move_of_a_host_atom_Å": 0.74, "the_cell's_moment_μB": 2, "moment_on_the_guest_μB": 1.84, "highest_filled_orbital": {"eV": 0.09, "percent_on_the_guest": 3}, "lowest_empty_orbital": {"eV": 2.3, "percent_on_the_guest": 0}}, "-2": {"is_settled": false, "nearest_atoms_Å": {"Se": [2.45, 2.46, 2.46, 2.61]}, "guest_off_its_site_Å": 0.37, "largest_move_of_a_host_atom_Å": 0.79, "the_cell's_moment_μB": 1, "moment_on_the_guest_μB": 1.83, "highest_filled_orbital": {"eV": 1.58, "percent_on_the_guest": 0}, "lowest_empty_orbital": {"eV": 2.12, "percent_on_the_guest": 0}}}}}, "structure": {"host": {"relaxed_in": "r²SCAN+rVV10", "relaxed_by": "our DFT code", "cell": {"a": 4.322, "b": 9.996, "c": 12.807, "beta": 109.2}, "sites": [["As", "4e", 0.108, 0.1757, 0.4892], ["As", "4e", 0.3747, 0.1973, 0.7645], ["Se", "4e", 0.1281, 0.6193, 0.5974], ["Se", "4e", 0.3178, 0.0911, 0.3468], ["Se", "4e", 0.4401, 0.702, 0.3782]], "starting_structure": "a measured one from the Crystallography Open Database"}, "defect_in_r²SCAN+rVV10": {"supercell_vectors_Å": [[0.0, 9.996, 0.0], [0.104, 0.0, 12.094], [12.967, 0.0, 0.006]], "the_16_nearest_atoms_from_the_guest_by_charge_Å": {"+1, not settled": [["Se", 1.65, 0.56, -1.54], ["Se", 1.62, -0.88, 1.46], ["Se", -1.73, -0.78, 1.41], ["Se", -0.12, 2.11, 1.08], ["Se", -2.32, 0.76, -1.65], ["As", 0.38, -0.57, -3.27], ["As", -1.55, 1.22, 2.84], ["As", -3.75, -0.21, 0.06], ["As", 2.52, 1.01, 2.67], ["Se", -2.05, -3.12, -1.3], ["Se", 2.16, -3.18, -1.21], ["Se", 0.12, 3.89, -2.01], ["Se", -0.23, -0.11, 4.4], ["Se", -0.25, 1.53, -4.24], ["Se", 4.14, 1.86, 1.04], ["As", 4.75, -0.25, 0.05]], "0": [["Se", 1.49, 0.72, -1.65], ["Se", 1.58, -1.01, 1.41], ["Se", -0.47, 2.1, 0.96], ["Se", -1.86, -0.92, 1.22], ["As", 0.18, -0.49, -3.3], ["Se", -2.71, 0.72, -1.88], ["As", -1.81, 1.07, 2.65], ["As", 2.33, 0.96, 2.55], ["As", -3.92, -0.35, -0.09], ["Se", 1.93, -3.16, -1.46], ["Se", -2.43, -3.15, -1.5], ["Se", -0.42, -0.16, 4.28], ["Se", -0.09, -4.22, 1.26], ["Se", 3.96, 1.82, 0.92], ["Se", -0.24, 3.96, -2.12], ["As", 4.51, -0.29, -0.09]], "-1": [["Se", 1.41, 0.67, -1.79], ["Se", 1.52, -1.06, 1.51], ["Se", -0.43, 2.09, 1.09], ["Se", -2.0, -0.97, 1.17], ["As", -1.89, 1.01, 2.61], ["As", 0.07, -0.52, -3.36], ["Se", -2.86, 0.68, -1.93], ["As", 2.23, 0.9, 2.59], ["Se", 1.78, -3.19, -1.45], ["As", -4.04, -0.4, -0.12], ["Se", -0.55, -0.25, 4.26], ["Se", 3.8, 1.81, 0.91], ["As", 4.32, -0.31, -0.09], ["Se", -2.56, -3.19, -1.5], ["Se", -0.21, -4.22, 1.26], ["Se", -0.38, 3.91, -2.13]], "-3": [["Se", -0.68, 2.19, 0.11], ["Se", 1.48, -1.67, 0.73], ["As", -1.56, 0.25, 1.75], ["Se", 1.01, 0.32, -2.23], ["Se", -2.09, -1.5, 0.21], ["As", 1.9, 0.33, 1.82], ["Se", 3.58, 1.36, 0.29], ["Se", -0.66, -1.09, 3.72], ["As", -0.2, -0.97, -3.82], ["Se", -3.2, 0.25, -2.65], ["As", 4.02, -0.72, -0.81], ["As", 0.78, 4.1, -1.23], ["As", 0.75, 3.86, 1.95], ["As", -4.26, -0.87, -0.79], ["Se", 1.43, -3.63, -2.35], ["Se", -0.77, 3.47, -2.97]]}}}, "notes": {"on all the methods": ["Charges from +3 to −3 were calculated, in a supercell of 60 atoms whose images lie 10.0 Å apart. There, at one mean-value k-point, away from Γ, VASP relaxed 166 defect structures with PBEsol, and then, with r²SCAN+rVV10, the best at each charge that the defect held. A relaxation stops, often at its first step in the second functional, once it is predicted to gain under 4 meV more in the first or 8 meV in the second (16 after its first step), and that gain is counted. One that runs out of steps may have up to 50 meV left. The size correction (after Kumagai and Oba) uses a static permittivity of 7.4 to 14.9 by axis. Of the structures in PBEsol, 68 began from random distortions on the reported site, at charges of +3, +2, +1, 0, −1, −2 and −3, and seven of these came to no usable end. Where PBEsol left other forms near the best there, the lowest few were relaxed in r²SCAN+rVV10 too. Last, twelve in PBEsol began from the best structure of a nearby charge. That stage, with its finds carried to nearby charges, lowered the first supercell's own state by 0.22 eV at −3. Since the first supercell's size can decide between close structures, one more of them, at a charge of 0, was relaxed in r²SCAN+rVV10 in a larger one too. No clearly lower state came of that. Each of two sites of As had its own search through the charges. The numbers here are for the site As2, on which the defect costs least in r²SCAN+rVV10, to within 0.05 eV, at a charge of 0.", "The levels on the other site are only for information, and are from r²SCAN+rVV10's energies in the first supercell, counted from HSE06's valence-band top. On As1 it costs 0.24 eV more in mid-gap, and has (+1/0) at 0.34 eV; (0/−1) at 0.81 eV; (−1/−2) at 1.78 eV.", "Only the nearest neighbours are listed, so longer bonds may be left out.", "An element's sites are numbered in the order in which the structure lists them.", "Every value leaves out spin–orbit coupling, which in r²SCAN+rVV10 hardly changes the host's gap.", "The host was relaxed with its symmetry kept. On a coarser k-mesh that both codes took, VASP's gap with the supercell's PAW files differs from our DFT code's in HSE06 by −0.006 eV (−0.3%), and in DD-RSH-CAM by +0.011 eV (+0.5%).", "DD-RSH-CAM's share of exact exchange comes from the electronic permittivity in r²SCAN, and wasn't made self-consistent. Fitted to the screening in the random-phase approximation on r²SCAN's bands, its inverse range is 1.20 Å⁻¹.", "The search can still miss a lower structure. In 91 settled defects of a random sample, twelve further random starting structures at each charge that they held lowered the least energy at some Fermi level by over 0.1 eV in 11, in r²SCAN's first supercell. The median of those falls was 0.4 eV (17% of the gap), and the largest 1.9 eV. Counting unstable charges too, 27 of 424 states fell by over 0.1 eV. This record's values include no such further random structures.", "At a charge of −3, the stage with random starts replaced the search's earlier state, for a gain of under 0.5 eV. That earlier state didn't go on to any larger supercell or hybrid, where it could be the lower. ", "To scale any error here, 0.1 eV is 5% of this crystal's gap in HSE06. The tests and other runs of ours that the methods' notes cite mostly used earlier builds of the programs."], "on r²SCAN+rVV10": ["Aligned by the mean electrostatic potential, HSE06's valence-band top lies 0.25 eV below r²SCAN+rVV10's, and its conduction-band bottom 0.26 eV above r²SCAN+rVV10's, whose gap is 1.48 eV with the supercell's settings. Unless it is said below, a deep level stays put while those edges move, so its depth changes by that edge's shift.", "With r²SCAN+rVV10, VASP also relaxed the states that are stable or nearly so in a larger supercell, of 120 atoms whose images lie 15.7 Å apart, and corrected them likewise. That changed their energies by +0.01 eV at +3, +0.06 eV at +2, −0.04 eV at +1, 0.00 eV at 0, −0.03 eV at −1, −0.01 eV at −2, −0.04 eV at −2 with the hole trapped and −0.13 eV at −3. In that cell they and the perfect crystal were last relaxed with four k-points in place of one, which by itself changed their energies by up to 0.02 eV, except that a state with a trapped or a widely spread carrier kept one, and takes that change from a state without it. The results include those changes, while the structures and the relaxation that follows a capture are the first cell's. Any other charge takes the change of the nearest one that was repeated without a trapped carrier. Counting from the valence-band top, the first cell alone gave (+1/0) at 0.19 eV; (0/−1) at 0.76 eV; (−1/−3) at 1.95 eV.", "The level (−1/−3) takes more than one electron at once, but there the charge −2 lies 0.10 eV higher, so near that a negative U isn't shown.", "At a charge of −1, with two unpaired electrons and 75% of the atoms' spin on one Ni, it has 4 Se at 2.37 to 2.51 Å, where As had 3 Se at 2.41 to 2.44 Å, and lies 0.3 Å off the site, and one Se atom has moved 0.9 Å towards the defect's site. At a charge of 0, with one unpaired electron and 78% of the atoms' spin on one Ni, it has 4 Se at 2.34 to 2.41 Å, where As had 3 Se at 2.41 to 2.44 Å, and lies 0.3 Å off the site, and one Se atom has moved 0.9 Å towards the defect's site. At a charge of +1, it has 4 Se at 2.33 to 2.37 Å, where As had 3 Se at 2.41 to 2.44 Å, and lies 0.5 Å off the site, and 2 Se atoms have moved 0.7 Å off their sites. At a charge of −3, it has 4 Se at 2.30 to 2.58 Å and 2 As at 2.36 to 2.65 Å, where As had 3 Se at 2.41 to 2.44 Å, and lies 1.2 Å off the site, and 2 Se atoms have moved 0.9 to 1.1 Å off their sites.", "At a charge of +3 it or the atoms near it can rearrange, but the best such structure that was found misses being stable by 0.32 eV where it comes nearest: it has 5 Se at 2.30 to 2.50 Å, where As had 3 Se at 2.41 to 2.44 Å, and lies 1.0 Å off the site, and one Se atom has moved 1.2 Å towards the defect's site, and two Se have formed a bond of 2.37 Å.", "At a charge of 0 the defect can capture an electron from the conduction-band bottom, which frees 1.27 eV. The atoms then move, by 3.8 amu^½ Å in mass-weighted distance, and give 0.19 eV to phonons, so the emission peaks at 1.08 eV. Of that relaxation, 0.04 eV is the correction for the cell's size, mostly for the ions' polarisation beyond it. The motion and its forces are only those within the cell. By the forces that set off that motion, the phonons' mean energy is 21 meV, and so the Huang–Rhys factor is 9.1. That makes the band 0.15 eV wide at half its height in the cold, and 0.24 eV at 300 K. The two states' parabolas cross 1.5 eV up, which is the classical barrier to capture without light. Any error in HSE06's gap passes into these energies. Stiff modes rule the phonons' mean energy, so the Huang–Rhys factor is a lower bound. This isn't the light of a transition within Ni's own d or f shells, which wasn't calculated. In our tests of an earlier version of this method in GaN, emission peaks were 0.15 to 0.9 eV too low, or 4 to 26% of its gap.", "Where Ni has a partly filled d or f shell, its levels are less sure, since r²SCAN misplaces such a shell. The spin isn't settled, since in the first supercell, with two unpaired electrons the charge of +1 lies only about 0.08 eV higher than with none. That near the conduction-band bottom, and at so high a charge, (−1/−3) may not lie in the gap at all, given the error of the correction for the cell's size.", "At a charge of +2, where it isn't stable, the last carriers may be the band's own, which only so small a cell holds near the defect. The level (+1/0) lies inside r²SCAN's own valence band, and would leave the gap if it moved with that edge to HSE06's. The level (−1/−3) lies inside r²SCAN's own conduction band, and would leave the gap if it moved with that edge to HSE06's.", "The chemical potentials rest on energies at 0 K in r²SCAN+rVV10, by our DFT code, of the elements, the host and any competing phases, each relaxed within its symmetry and searched for lower magnetic states in small cells. Those phases were picked from lists of known and predicted crystals by earlier calculations and learned potentials' estimates, so one may have been missed. Unmeasured cells that seem to be only the host with a little of the guest weren't counted."], "on HSE06": ["Our DFT code then relaxed the perfect cell and 13 of the defect's structures in HSE06, on the same lattice but without dispersion forces. The perfect cell's atoms moved by up to 0.03 Å, which gained 0.11 eV, and the defect's structures were given the same moves beforehand. The valence-band top and the gap of 2.04 eV are HSE06's by our DFT code for the crystal's own cell, whose atoms were relaxed likewise, but on a k-mesh and with its symmetry kept. That widened the gap by 0.04 eV.", "At each structure's end our DFT code searched for a lower electronic state, with the net spin free. The atoms were held in that search, so it can miss a state that is lower only once they have moved. For the states that count it found none more than 0.03 eV lower.", "At a charge of +3 the defect was also relaxed from the structure and spin that it has in DD-RSH-CAM, which gave the state that counts, whose gain on relaxing is from there. At a charge of +2 the defect was also relaxed from the structure and spin that it has in DD-RSH-CAM, which gave the state that counts, whose gain on relaxing is from there. At a charge of +1 the defect was also relaxed from the structure and spin that it has in DD-RSH-CAM, which gave the state that counts, whose gain on relaxing is from there.", "With r²SCAN+rVV10, VASP also relaxed the states that are stable or nearly so in a larger supercell, of 120 atoms whose images lie 15.7 Å apart, and corrected them likewise. That changed their energies by +0.01 eV at +3, +0.06 eV at +2, −0.04 eV at +1, 0.00 eV at 0, −0.03 eV at −1, −0.01 eV at −2 and −0.13 eV at −3. In that cell they and the perfect crystal were last relaxed with four k-points in place of one, which by itself changed their energies by up to 0.02 eV, except that a state with a trapped or a widely spread carrier kept one, and takes that change from a state without it. HSE06 wasn't run in that cell, and its energies at those charges are given the same changes. Any other charge takes the change of the nearest one that was repeated without a trapped carrier. Where its own hole is spread and not trapped, that state takes the change of the one without it.", "Counting from the valence-band top, the study from r²SCAN+rVV10's energies, in HSE06's gap of 2.00 eV on r²SCAN's structure, has (+1/0) at 0.23 eV; (0/−1) at 0.73 eV; (−1/−3) at 1.90 eV.", "At a charge of −1, with two unpaired electrons and 76% of the atoms' spin on one Ni, it has 4 Se at 2.40 to 2.54 Å, where As had 3 Se at 2.40 to 2.43 Å, and lies 0.4 Å off the site, and one Se atom has moved 0.8 Å towards the defect's site. At a charge of 0, with one unpaired electron and 61% of the atoms' spin on one Ni, it has 4 Se at 2.38 to 2.49 Å, where As had 3 Se at 2.40 to 2.43 Å, and lies 0.4 Å off the site. At a charge of +1, with two unpaired electrons and 76% of the atoms' spin on one Ni, it has 4 Se at 2.34 to 2.56 Å, where As had 3 Se at 2.40 to 2.43 Å, and lies 0.4 Å off the site, and 2 Se atoms have moved 0.9 to 1.2 Å towards the defect's site, and two Se have formed a bond of 2.42 Å.", "At a charge of −3 it can rearrange, but the best such structure that was found misses being stable by 0.54 eV where it comes nearest: it has 4 Se at 2.30 to 2.65 Å and 2 As at 2.33 to 2.66 Å, where As had 3 Se at 2.40 to 2.43 Å, and lies 1.3 Å off the site, and 2 Se atoms have moved 0.9 to 1.0 Å off their sites.", "The defect's own relaxation in HSE06 gained 0.09 eV at +3, 0.08 eV at +2, 0.08 eV at +1, 0.14 eV at 0, 0.03 eV at −1, 0.08 eV at −2 and 0.07 eV at −3.", "Of that relaxation, 0.04 eV is the correction for the cell's size, mostly for the ions' polarisation beyond it. The motion and its forces are only those within the cell. By the forces that set off that motion, the phonons' mean energy is 19 meV, and so the Huang–Rhys factor is 14. That makes the band 0.17 eV wide at half its height in the cold, and 0.29 eV at 300 K. The two states' parabolas cross 1.4 eV up, which is the classical barrier to capture without light. Any error in HSE06's gap passes into these energies. Stiff modes rule the phonons' mean energy, so the Huang–Rhys factor is a lower bound. This isn't the light of a transition within Ni's own d or f shells, which wasn't calculated. This hybrid's light, as it's calculated here, wasn't checked against measurement.", "Where Ni has a partly filled d or f shell, its levels are less sure, since its starting structures and spins come from semilocal functionals, and a hybrid too can misplace such a shell."], "on DD-RSH-CAM": ["Our DFT code then relaxed the perfect cell and 14 of the defect's structures in DD-RSH-CAM, on the same lattice but without dispersion forces. The perfect cell's atoms moved by up to 0.03 Å, which gained 0.12 eV, and the defect's structures were given the same moves beforehand. The valence-band top and the gap of 2.16 eV are DD-RSH-CAM's by our DFT code for the crystal's own cell, whose atoms were relaxed likewise, but on a k-mesh and with its symmetry kept. That widened the gap by 0.04 eV. DD-RSH-CAM's share of exact exchange falls from 100% at short range to 11% at long range, which is the inverse of the crystal's electronic permittivity, and is half way between at 0.4 Å.", "A carrier is widely spread in the hybrid. Such an electron's level is less sure, and for interstitial 3d metals in Si has come out too shallow. The levels beside a charge of −2 aren't settled.", "At each structure's end our DFT code searched for a lower electronic state, with the net spin free. The atoms were held in that search, so it can miss a state that is lower only once they have moved. At a charge of +3 the state that counts is that search's, with two unpaired electrons, and lies 1.64 eV below the state with no net spin from which the search began, which is part of its gain on relaxing. At a charge of +1 the state that counts is that search's, with two unpaired electrons, and lies 1.85 eV below the state with no net spin from which the search began, which is part of its gain on relaxing. At a charge of −3 the state that counts is that search's, with two unpaired electrons, and lies 1.54 eV below the state with no net spin from which the search began, which is part of its gain on relaxing.", "At a charge of +3 the defect was also relaxed from the structure and spin that it has in HSE06, which gave no clearly lower state that it holds tightly. At a charge of +2 the defect was also relaxed from the structure and spin that it has in HSE06, which gave no clearly lower state that it holds tightly. At a charge of +1 the defect was also relaxed from the structure and spin that it has in HSE06, which gave no clearly lower state that it holds tightly. At a charge of −2 the defect was also relaxed from the structure and spin that it has in HSE06, which gave no clearly lower state that it holds tightly.", "With r²SCAN+rVV10, VASP also relaxed the states that are stable or nearly so in a larger supercell, of 120 atoms whose images lie 15.7 Å apart, and corrected them likewise. That changed their energies by +0.01 eV at +3, +0.06 eV at +2, −0.04 eV at +1, 0.00 eV at 0, −0.03 eV at −1, −0.01 eV at −2 and −0.13 eV at −3. In that cell they and the perfect crystal were last relaxed with four k-points in place of one, which by itself changed their energies by up to 0.02 eV, except that a state with a trapped or a widely spread carrier kept one, and takes that change from a state without it. DD-RSH-CAM wasn't run in that cell, and its energies at those charges are given the same changes. Any other charge takes the change of the nearest one that was repeated without a trapped carrier. Where its own hole is spread and not trapped, that state takes the change of the one without it.", "Counting from the valence-band top, the study from r²SCAN+rVV10's energies, in HSE06's gap of 2.0 eV, has (+1/0) at 0.23 eV; (0/−1) at 0.73 eV; (−1/−3) at 1.90 eV. That puts (+1/0) 1.77 eV, (0/−1) 1.27 eV and (−1/−3) 0.10 eV below HSE06's conduction-band bottom.", "At a charge of −1, with two unpaired electrons and 92% of the atoms' spin on one Ni, it has 4 Se at 2.46 to 2.61 Å, where As had 3 Se at 2.40 to 2.43 Å, and lies 0.4 Å off the site, and one Se atom has moved 0.7 Å towards the defect's site. At a charge of 0, with one unpaired electron and 65% of the atoms' spin on one Ni, it has 4 Se at 2.43 to 2.55 Å, where As had 3 Se at 2.40 to 2.43 Å, and lies 0.5 Å off the site. At a charge of −2, with one unpaired electron and 64% of the atoms' spin on one Ni, it has 4 Se at 2.45 to 2.61 Å, where As had 3 Se at 2.40 to 2.43 Å, and lies 0.4 Å off the site, and one Se atom has moved 0.8 Å towards the defect's site. At a charge of +1, with two unpaired electrons and 93% of the atoms' spin on one Ni, it has 4 Se at 2.40 to 2.68 Å, where As had 3 Se at 2.40 to 2.43 Å, and lies 0.3 Å off the site, and 2 Se atoms have moved 0.9 to 1.1 Å towards the defect's site, and two Se have formed a bond of 2.39 Å.", "The defect's own relaxation in DD-RSH-CAM gained 1.98 eV at +3, 1.07 eV at +2, 2.34 eV at +1, 0.48 eV at 0, 0.18 eV at −1, 0.53 eV at −2 and 1.91 eV at −3. At a charge of −2 a carrier has a wide orbital, which in so small a cell gains up to 0.18 eV too much by exchange with itself, so it may be bound that much less.", "Of that relaxation, 0.04 eV is the correction for the cell's size, mostly for the ions' polarisation beyond it. The motion and its forces are only those within the cell. By the forces that set off that motion, the phonons' mean energy is 20 meV, and so the Huang–Rhys factor is 14. That makes the band 0.18 eV wide at half its height in the cold, and 0.29 eV at 300 K. The two states' parabolas cross 1.7 eV up, which is the classical barrier to capture without light. Any error in DD-RSH-CAM's gap passes into these energies. Stiff modes rule the phonons' mean energy, so the Huang–Rhys factor is a lower bound. This isn't the light of a transition within Ni's own d or f shells, which wasn't calculated. This hybrid's light, as it's calculated here, wasn't checked against measurement.", "Where Ni has a partly filled d or f shell, its levels are less sure, since its starting structures and spins come from semilocal functionals, and a hybrid too can misplace such a shell. That near the conduction-band bottom, and at so high a charge, (−1/−2) may not lie in the gap at all, given the error of the correction for the cell's size.", "The search can miss holes that are trapped on separate anions, and the hybrid was given a further start for them only where its notes say so, on one choice of atoms. So a state with several holes may lie lower than any here, by some tenths of an eV or more, which would move or add levels on the valence band's side."]}, "run_times": ["HSE06 single point, with a search for lower states, in our DFT code, 2 runs (60 atoms): 557 to 673 s each on 8 vCPUs (Intel Xeon).", "HSE06 relaxation, with a search for lower states, in our DFT code, 14 runs (60 atoms): 720 to 4,641 s each on 8 vCPUs (AMD EPYC, Intel Xeon).", "HSE06 band edges of the host in our DFT code, 2 runs (20 atoms): 55 to 74 s each on 16 vCPUs (AMD EPYC, Intel Xeon).", "HSE06 relaxation of the host's own cell in our DFT code (20 atoms): 133 s on 8 vCPUs (Intel Xeon).", "DD-RSH-CAM single point, with a search for lower states, in our DFT code, 2 runs (60 atoms): 698 to 2,032 s each on 8 vCPUs (Intel Xeon).", "DD-RSH-CAM relaxation, with a search for lower states, in our DFT code, 16 runs (60 atoms): 760 to 31,746 s each on 8 vCPUs (AMD EPYC, Intel Xeon).", "DD-RSH-CAM band edges of the host in our DFT code, 2 runs (20 atoms): 66 to 94 s each on 16 vCPUs (AMD EPYC, Intel Xeon).", "DD-RSH-CAM relaxation of the host's own cell in our DFT code (20 atoms): 84 s on 8 vCPUs (AMD EPYC).", "HSE06 single point of a reference in our DFT code, 2 runs (1 to 2 atoms): 94 to 110 s each on 8 vCPUs (AMD EPYC, Intel Xeon).", "r²SCAN+rVV10 single point, with a search for lower states, in our DFT code, 5 runs (60 atoms): 113 to 317 s each on 8 vCPUs (AMD EPYC, Intel Xeon).", "r²SCAN+rVV10 single point of a reference in our DFT code, 2 runs (1 to 2 atoms): 5 to 14 s each on 8 vCPUs (AMD EPYC, Intel Xeon).", "G₀W₀ of the host in our DFT code (20 atoms): 61 s on 16 vCPUs (AMD EPYC).", "G₀W₀ of a doped supercell in our DFT code (60 atoms): 94 s on 16 vCPUs (AMD EPYC)."]}